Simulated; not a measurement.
{"formula": "UTe2Br6", "space_group": "P-1", "property": "Bader charges", "method": {"name": "r²SCAN+rVV10, with Bader's analysis of the density", "program": "our DFT code", "known_error": "In our tests on over 100 crystals, our DFT code's and VASP's mean charges of an element differed by 0.01 e in the median, and by about 0.3 e at most, in perchlorates, where our DFT code's match a calculation with all the electrons."}, "notes": ["Sites are numbered by element in the order of the structure's list, and are given only where an element's atoms differ by 0.05 e or more.", "A Bader charge is not an oxidation state: in a salt it's usually smaller, and in an alloy it also counts how the atoms share the space.", "Our own script averages the atoms' charges, and gives any maximum of the density on a bond between two like atoms of a non-metal or metalloid to those atoms.", "The values leave out spin–orbit coupling.", "The remaining notes are on the crystal's structure and ground state.", "A partly filled 5f shell has several states in r²SCAN, and a calculation can end in one that is up to 0.1 eV per atom above the lowest, with another gap and another ranking of the magnetic orders.", "The ground state's moments on uranium are the spins alone, without the orbital moments that spin–orbit coupling brings. The real moments on uranium, and their order, may be quite different, or they may vanish.", "r²SCAN puts the filled 5f levels of uranium too high and the empty ones too low, so the real gap may be much wider than r²SCAN's, as it was by 1.5 to 2 eV in our tests of three dioxides.", "With spin–orbit coupling a gap in r²SCAN+rVV10 is usually too narrow, so it needn't be nearer the real one than the gap without.", "r²SCAN+rVV10 can choose the wrong magnetic order, or give one to a crystal that really has none."], "caution": "The crystal's structure or ground state is in some doubt; see the notes after the results.", "structure": {"cell": {"a": 6.979, "b": 7.632, "c": 12.096, "alpha": 81.13, "beta": 80.32, "gamma": 86.4}, "sites": [["U", "2i", 0.2128, 0.1683, 0.2008], ["Te", "2i", 0.2602, 0.6352, 0.4891], ["Te", "2i", 0.4024, 0.41, 0.6542], ["Br", "2i", 0.0434, 0.4873, 0.2505], ["Br", "2i", 0.1092, 0.2322, -0.0021], ["Br", "2i", 0.1206, -0.0065, 0.7142], ["Br", "2i", 0.3108, 0.1167, 0.4097], ["Br", "2i", 0.3854, 0.8517, 0.1614], ["Br", "2i", 0.5448, 0.3329, 0.1233]], "relaxed_in": "r²SCAN+rVV10", "starting_structure": "a guess, made by putting other elements into another crystal's structure, and relaxing or resizing it with learned potentials"}, "values": {"mean_charges_e": {"U": 2.26, "Te": 0.34, "Br": -0.49}, "charges_of_unlike_sites_e": {"Te1": 0.26, "Te2": 0.43, "Br1": -0.52, "Br2": -0.45, "Br3": -0.5, "Br4": -0.52, "Br5": -0.49, "Br6": -0.46}, "mean_basin_volumes_Å3": {"U": 18.6, "Te": 35.1, "Br": 37.4}}, "ground_state": {"method": "r²SCAN+rVV10", "program": "our DFT code", "energy_above_hull_meV_per_atom": 0, "magnetic_order": "antiferromagnetic", "kind_of_order_is_decided_in_this_method": false}, "notes_on_the_results": {"notes": ["The remaining notes are on the crystal's structure and ground state.", "The crystal's relaxation moved far from the starting structure.", "The magnetic order is undecided, since the lowest states are too close to rank with confidence."]}, "run_times": {"this_property": ["Our DFT code, r²SCAN+rVV10 single point with Bader charges (18 atoms, 80 k-points, spin-polarised): 4.0 min on 16 vCPUs (Intel Xeon)."]}}